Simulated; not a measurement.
{"formula": "BiInTe2", "space_group": "R3m", "property": "point defect", "of": {"defect": "F on Te's site", "site": ["Te", "3a", 0, 0, 0.5879]}, "method": {"name": "r²SCAN+rVV10 supercell at one k-point, searched from several starting structures in PBEsol, corrected for its size, and set against HSE06's band edges", "program": "VASP 6.6.1, with our DFT code for the band edges and the permittivity, and pydefect 0.10.1 for the correction", "known_error": "Twenty donors' levels were 0.15 eV from measured ones on average, but the seven deeper than 0.1 eV were 0.4 off and the worst 1.4; formation energies were 0.5 eV off for Schottky and Frenkel pairs, nearly all in halides, and a like calculation of neutral oxygen vacancies was 0.8 eV off; those tests had no host whose gap r²SCAN closes."}, "caution": "Some of these results are doubtful; see the notes after them.", "structure": {"cell": {"a": 4.412, "c": 24.324}, "sites": [["Bi", "3a", 0, 0, 0], ["In", "3a", 0, 0, 0.1724], ["Te", "3a", 0, 0, 0.4075], ["Te", "3a", 0, 0, 0.5879]], "relaxed_in": "r²SCAN+rVV10", "starting_structure": "a calculated one from the Alexandria database"}, "values": {"host_band_gap_eV": 0.15, "stable_charges": [0, -1], "transition_levels": [{"charges": "0/-1", "above_valence_band_eV": 0.0, "below_conduction_band_eV": 0.15, "kind": "shallow acceptor"}], "formation_energy_with_fermi_level_at_valence_band_top_eV": {"+1": 0.95, "0": 0.72, "-1": 0.72}, "formation_energy_with_fermi_level_in_mid_gap_eV": 0.65, "growth_for_these_energies": {"favours_the_defect": "most", "chemical_potentials_from_elements_at_0_K_eV": {"F": -3.62, "Te": -0.42}, "in_equilibrium_with": ["the phases into which the crystal would decompose, in its place", "solid Bi₂Te₃ from the Materials Project", "solid InTe (structure by analogy)", "solid BiInTe from OQMD", "solid InF₃ from the Materials Project"]}}, "ground_state": {"method": "r²SCAN+rVV10", "program": "our DFT code", "energy_above_hull_meV_per_atom": 90, "magnetic_order": "none"}, "notes_on_the_results": {"notes": ["The perfect crystal gains by a distortion that a defect or a carrier set off in another calculation, so it is probably unstable at 0 K, and these numbers are for the undistorted form.", "Charges from +1 to −1 were calculated, in a supercell of 48 atoms whose images lie 12.3 Å apart. There, at one mean-value k-point, away from Γ, VASP relaxed 13 defect structures with PBEsol, and then, with r²SCAN+rVV10, the best at each charge that the defect held. A relaxation stops, often at its first step in the second functional, once it is predicted to gain under 4 meV more in the first or 8 meV in the second, and that gain is counted. One that runs out of steps may have up to 50 meV left. The size correction (after Kumagai and Oba) uses a static permittivity of 74 to 154 by axis, from our DFT code's perturbation theory with r²SCAN. That functional gives this crystal next to no gap, so the permittivity is a rough one, from a coarse k-mesh that avoids the points of high symmetry. Of two sites it is on the one that is lowest at a charge of +1, by 0.26 eV in PBEsol. Its other charges were started only there, and on another site its levels may differ.", "Aligned by the mean electrostatic potential, HSE06's valence-band top lies 0.08 eV below r²SCAN+rVV10's, and its conduction-band bottom 0.10 eV above r²SCAN+rVV10's, whose bands overlap by 0.03 eV with the supercell's settings. Since its bands meet or nearly do, r²SCAN+rVV10's edges needn't be the same states as HSE06's, so whatever rests on them is rough. Spin–orbit coupling is left out, and may narrow that gap by up to about 1 eV. Unless it is said below, a deep level stays put while those edges move, so its depth changes by that edge's shift.", "The level (0/−1) is shallow: no deeper state of its hole was found by a search that began in PBEsol, and a hydrogen-like model with a calculated band mass of 0.11 free-electron masses binds it by under 0.01 eV. No positive state was found to be stable in the gap (though the crossing (+1/−1) lies only 0.11 eV inside the valence band).", "At a charge of −1, it has 2 In at 2.19 to 2.26 Å, where Te had 3 Bi at 3.19 Å and 3 In at 3.24 Å (of which 3 Bi are now 3.95 to 5.04 Å away and 1 In is now 3.77 Å away), and lies 2.3 Å off the site, and one In atom has moved 1.6 Å towards the defect's site.", "At a charge of +1 it or the atoms near it can rearrange, but the best such structure that was found misses being stable by 0.23 eV where it comes nearest: it has 1 In at 2.24 Å and 3 Bi at 2.63 to 3.18 Å, where Te had 3 Bi at 3.19 Å and 3 In at 3.24 Å (of which 2 In are now 3.70 to 4.05 Å away), and lies 1.0 Å off the site, and one In atom has moved 1.4 Å towards the defect's site.", "These energies put the crystal 90 meV per atom above its competing phases of other formulas, so it is taken as level with them, which narrows the chemical potentials' range or fixes them.", "F₂ is taken as no richer than at 1000 K and 1 bar, and all else is at 0 K. No growth is in equilibrium with so unstable a crystal. Its own atoms' chemical potentials are on average 0.09 eV higher than those that are used, and one element's may be many times that, which would shift the formation energies, but not the levels.", "At a charge of −1 it has moved so far that it is really an interstitial beside a vacancy. With so narrow a gap in r²SCAN the bands are far from parabolic, so the band mass is rough, and so is a shallow level's depth. Only the nearest neighbours are listed, so longer bonds may be left out.", "The remaining notes are on the crystal's structure and ground state.", "Another structure of this formula, one built by analogy with a form of TlBiTe₂, in space group R-3m, lies 45 meV per atom below the crystal.", "The ground state's bands, in r²SCAN+rVV10, touch or overlap only slightly, and that functional can close a real gap."]}, "run_times": {"this_property": ["Our DFT code, r²SCAN single point, 2 runs (4 atoms): 5 s (75 k-points) and 28 s (1,728 k-points) on 4 vCPUs (AMD EPYC).", "Our DFT code, r²SCAN single point with band energies, 3 runs (4 atoms): from 10 s (392 k-points, bands at 11 k-points) to 20 s (392 k-points, bands at 181 k-points) on 4 vCPUs, summing to 42 s.", "Our DFT code, r²SCAN single point with band energies (4 atoms, 392 k-points, bands at 612 k-points): 17 s on 16 vCPUs (AMD EPYC).", "Our DFT code, HSE06 single point with band energies, 3 runs (4 atoms, 108 k-points): from 23 s (bands at 3 k-points) to 55 s (bands at 6 k-points) on 16 vCPUs (Intel Xeon), summing to 1.9 min.", "Our DFT code, r²SCAN DFPT permittivity and Born charges with their ground state (4 atoms, 64 k-points): 2.5 min on 4 vCPUs (Intel Xeon).", "Our DFT code, r²SCAN DFPT Γ-point phonons with their ground state (4 atoms, 64 k-points): 5.5 min on 4 vCPUs (Intel Xeon).", "pydefect, finite-size charge corrections, 12 runs: 2 to 4 s each on 4 vCPUs, summing to 29 s.", "Its runs, timed or not, include those on the perfect crystal, and any on an element, but not those behind its hull of competing phases."]}}